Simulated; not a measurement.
{"formula": "Ga2S3", "space_group": "I4_1md", "property": "lattice thermal conductivity", "of": {"temperature_K": 600}, "method": {"name": "the phonons' Boltzmann equation with three-phonon, four-phonon and isotope scattering, and wave-like tunnelling between branches, on forces from r²SCAN+rVV10", "program": "The DFT code, phono3py 4.13 and FourPhonon 1.3, with our own scripts for the force constants", "known_error": "In our test of r²SCAN near 300 K on 44 crystals that are bonded in three dimensions, it lay typically 13% above single crystals' measured values and 50% above polycrystals', and one in ten was off by a factor of 2."}, "notes": ["The conductivity is a mean over directions, for the perfect lattice as it is at 0 K, whether or not that survives to this temperature.", "The force constants were fitted to the forces in 128 randomly displaced supercells, with Born charges found by perturbation theory with r²SCAN.", "The strongest bonds set the cubic forces' share, which says little of a loosely held atom.", "The carriers' medians are weighted by the heat that each mode carries, and that of the free path needn't be the product of the other two. These medians follow whichever modes still carry the heat, so more scattering can raise them.", "Branches are counted from the lowest at each wavevector.", "The phonons' mesh has 810 wavevectors, and a listed mode's share of the heat is that of all its equivalent wavevectors together. The modes nearest Γ also stand for the longer waves that the mesh misses, so their shares, and those of the lowest frequencies, depend on the mesh. The four-phonon rates are sampled at random, so the lifetime and share of a mode that is scattered mostly that way can be far off.", "Tunnelling between branches is in the conductivity, and is left out of the shares of the heat and of the medians.", "An element's sites are numbered in the order in which the structure lists them.", "Wavevectors q are in the reciprocal axes of the conventional cell.", "The remaining notes are on the crystal's structure and ground state.", "The gap in r²SCAN+rVV10 is typically 20 to 30% too narrow, by our tests."], "caution": "The crystal's structure or ground state is in some doubt; see the notes after the results.", "structure": {"cell": {"a": 6.737, "c": 10.522}, "sites": [["Ga", "8b", 0, 0.2333, 0], ["S", "4a", 0, 0, 0.6258], ["S", "8b", 0, 0.2493, 0.2165]], "relaxed_in": "r²SCAN+rVV10", "starting_structure": "a calculated one from the Alexandria database"}, "values": {"conductivity_W_per_m_K": 2.4, "conductivity_by_axis_W_per_m_K": {"a": 2.5, "b": 2.5, "c": 2.1}, "isotopically_pure_conductivity_W_per_m_K": 2.4, "conductivity_in_100_nm_grains_W_per_m_K": 1.5, "conductivity_by_axis_within_one_100_nm_grain_W_per_m_K": {"a": 1.7, "b": 1.7, "c": 1.3}, "frequency_below_which_heat_is_carried_in_100_nm_grains_cm-1": {"50%": 45, "90%": 176}, "percent_of_heat_by_the_lowest_three_branches_in_100_nm_grains": 74, "lattice_thermal_diffusivity_mm2_per_s": 1.4, "isochoric_heat_capacity_MJ_per_m3_K": 1.68, "heat_carriers": {"median_free_path_nm": 45, "median_speed_km_per_s": 2.4, "median_lifetime_ps": 19, "percent_of_heat_capacity_that_carries_half_the_heat": 0.45}, "frequency_below_which_heat_is_carried_cm-1": {"50%": 35, "90%": 140}, "percent_of_heat_by_frequency_cm-1": {"0 to 20": 15, "20 to 40": 47, "40 to 60": 17, "60 to 80": 6, "80 to 100": 3, "100 to 120": 1, "120 to 140": 1, "140 to 160": 1, "160 to 180": 3, "180 to 200": 2, "over 200": 4}, "percent_of_heat_by_branch": {"1": 23, "2": 38, "3": 22, "4": 1, "5": 2, "6": 1, "7 to 30": 12}, "modes_that_carry_the_most_heat": [{"branch": 2, "at": "q = (1/9, 0, 0)", "equivalent_wavevectors": 4, "frequency_cm-1": 15, "speed_km_per_s": 2.7, "lifetime_ps": 120, "percent_of_heat": 5.9}, {"branch": 3, "at": "q = (1/9, 0, 0)", "equivalent_wavevectors": 4, "frequency_cm-1": 28, "speed_km_per_s": 4.9, "lifetime_ps": 32, "percent_of_heat": 5.1}, {"branch": 3, "at": "q = (1/9, 0, 1/5)", "equivalent_wavevectors": 8, "frequency_cm-1": 36, "speed_km_per_s": 4.1, "lifetime_ps": 22, "percent_of_heat": 4.8}, {"branch": 2, "at": "q = (1/9, 0, 1/5)", "equivalent_wavevectors": 8, "frequency_cm-1": 24, "speed_km_per_s": 2.9, "lifetime_ps": 40, "percent_of_heat": 4.2}, {"branch": 2, "at": "q = (1/9, 1/9, 1/5)", "equivalent_wavevectors": 8, "frequency_cm-1": 30, "speed_km_per_s": 2.9, "lifetime_ps": 40, "percent_of_heat": 3.8}, {"branch": 2, "at": "q = (1/9, 1/9, 0)", "equivalent_wavevectors": 4, "frequency_cm-1": 25, "speed_km_per_s": 3.1, "lifetime_ps": 63, "percent_of_heat": 3.6}, {"branch": 3, "at": "q = (0, 0, 1/5)", "equivalent_wavevectors": 2, "frequency_cm-1": 28, "speed_km_per_s": 4.2, "lifetime_ps": 39, "percent_of_heat": 2.8}, {"branch": 1, "at": "q = (1/9, 0, 1/5)", "equivalent_wavevectors": 8, "frequency_cm-1": 18, "speed_km_per_s": 2.0, "lifetime_ps": 46, "percent_of_heat": 2.5}], "heat_capacity_weighted_anharmonic_linewidth_percent_of_frequency": 3.7, "that_linewidth_without_four_phonon_scattering_percent": 1.7, "cubic_forces_at_classical_thermal_displacements_percent_of_harmonic": 25, "four_phonon_percent_of_heat_carrying_phonons_scattering": 27, "tunnelling_percent_of_conductivity": 8}, "ground_state": {"method": "r²SCAN+rVV10", "program": "dft", "energy_above_hull_meV_per_atom": 31, "magnetic_order": "none"}, "notes_on_the_results": {"notes": ["The conductivity would be 54% higher without four-phonon scattering, and unchanged in the relaxation-time approximation.", "Our own correction for the longest sound waves, which phono3py's mesh samples poorly, gives 15% of the conductivity.", "The grains' walls are taken to scatter every phonon. The conductivity in grains includes 0.19 W/(m K) of tunnelling, which was calculated again with the walls' scattering added to the modes' widths. The values by axis within one grain include tunnelling.", "Tunnelling isn't calculated again for the mean values without four-phonon scattering and with one isotope of each element, but is held at 0.18 W/(m K).", "By the fitted force constants, the lowest optical mode at Γ is 68 cm⁻¹, moving the atoms mostly perpendicular to c, with 73% of its kinetic energy on Ga and 27% on S (27% on S2); and the lowest mode of the waves that double the cell, at q = (1/2, 0, 1/2), is 33 cm⁻¹, moving the atoms mostly perpendicular to c, with 55% of its kinetic energy on Ga and 45% on S (26% on S2 and 20% on S1). Under 40 cm⁻¹ the fit can be off by tens of cm⁻¹, and can hide a weak instability. A mode can be low because its atoms are heavy, so these shares needn't show which atom is held most loosely.", "A separate calculation of its harmonic spectrum, by frozen waves, found no imaginary mode at its own wavevectors.", "The remaining notes are on the crystal's structure and ground state.", "The crystal lies 31 meV per atom above another structure of this formula, a measured one (COD 8101056) in space group Cc."]}, "run_times": {"this_property": ["Drawing of randomly displaced supercells: 2 s on 4 vCPUs (AMD EPYC).", "r²SCAN+rVV10 single point, 132 runs: from 6 s (30 atoms, 12 k-points) to 21 s (50 atoms, 16 k-points) on 16 vCPUs (AMD EPYC), summing to 22 min.", "r²SCAN DFPT permittivity and Born charges with their ground state (10 atoms, 75 k-points, further k-points of its own for the field's response): 14 s on 16 vCPUs (AMD EPYC).", "phono3py and FourPhonon, phonon Boltzmann transport with three-phonon scattering and randomly sampled four-phonon processes, after a fit of force constants to given forces (10 atoms, 810 three-phonon q-points): 2.5 min on 16 vCPUs (AMD EPYC).", "Together these used 6.6 vCPU-hours."]}}